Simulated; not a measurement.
{"formula": "EuUI6", "space_group": "C2/c", "property": "surface energy and work function", "of": {"face": "(1 1 0)", "termination": "I, with Eu at 0.18 Å beneath it as cut"}, "method": {"name": "r²SCAN+rVV10 on a slab", "program": "dft", "known_error": "In our r²SCAN tests on four faces of Fe and Ni, work functions were 0.25 to 1.0 eV too low, and Fe's mean surface energy matched measurement; other magnets' are untested."}, "notes": ["The slab was started in the crystal's magnetic order, and no other was tried at the face.", "Its f electrons can settle in other orbitals than the crystal's, which isn't checked directly. In our tests that moved a metal's surface energy by about 0.1 J/m², and made an oxide's far too high.", "The surface stress is rough: in our test on one face of a metal, it went from 0.8 to 1.9 N/m with the mesh and the thickness.", "Layers, chains or molecules can stay where the learned potential left them, with forces under the limit, so the outer atoms' moves are unsure.", "The moments are sizes, for each element's outermost atoms, however deep those lie. Each is within a sphere whose radius is about 0.4 of its atom's shortest bond, so a change in that bond at the face changes the value by that alone.", "The cut breaks 3.7 Eu–I (3.16 to 3.18 Å) bonds per nm², for the two new faces together.", "The slab is bare and stoichiometric. A learned potential (PET-OMat) chose its cut and starting positions, from which r²SCAN+rVV10 relaxed it, with its middle held. A reconstruction may have been missed, and no other thickness was tried.", "The values leave out spin–orbit coupling.", "The remaining notes are on the crystal's structure and ground state.", "r²SCAN can make the volume of a compound of divalent Eu 5% too small.", "A partly filled 5f shell has several states in r²SCAN, and a calculation can end in one that is up to 0.1 eV per atom above the lowest, with another gap and another ranking of the magnetic orders.", "The ground state's moments on uranium are the spins alone, without the orbital moments that spin–orbit coupling brings. The real moments on uranium, and their order, may be quite different, or they may vanish.", "The ground state's band edges weren't searched for again with spin–orbit coupling, so its gap with that may be too wide. The ground state's two gaps alone don't show whether spin–orbit coupling has inverted the bands.", "r²SCAN+rVV10 can choose the wrong magnetic order, or give one to a crystal that really has none."], "caution": "Some of these results are doubtful; see the notes after them.", "structure": {"cell": {"a": 7.745, "b": 13.294, "c": 14.244, "beta": 100.21}, "sites": [["Eu", "4e", 0, 0.0809, 0.25], ["U", "4e", 0, 0.4162, 0.25], ["I", "8f", 0.1148, 0.2564, 0.1217], ["I", "8f", 0.1169, 0.4221, 0.6249], ["I", "8f", 0.1384, 0.0842, 0.6214]], "relaxed_in": "r²SCAN+rVV10", "starting_structure": "a calculated one from the Open Quantum Materials Database", "slab": {"atoms": 32, "thickness_A": 13.2, "surface_cell": {"a": 7.69, "b": 14.24, "gamma": 95.1}}}, "values": {"surface_energy_J_per_m2": 0.27, "work_function_eV": 5.1, "tensile_surface_stress_averaged_over_directions_N_per_m": 0.0, "outer_atoms_move_out_from_slab_middle_A": {"I": 0.12}, "moment_within_spheres_of_topmost_atoms_μB": {"Eu": 6.79, "U": 2.37}, "their_moment_within_spheres_in_the_crystal_μB": {"Eu": 6.73, "U": 2.26}}, "ground_state": {"method": "r²SCAN+rVV10", "program": "dft", "energy_above_hull_meV_per_atom": 0, "magnetic_order": "ferromagnetic", "kind_of_order_is_decided_in_this_method": false}, "notes_on_the_results": {"notes": ["Relaxing forms new Eu–I bonds of 3.34 Å in place of severed ones.", "It moves Eu atoms by up to 1.5 Å, so the values are of a face that has rearranged, and may no longer end as it was cut.", "The remaining notes are on the crystal's structure and ground state.", "The magnetic order is undecided, since the lowest states are too close to rank with confidence.", "r²SCAN puts europium's filled 4f states too high, so the real gap may be much wider than r²SCAN's. r²SCAN puts the filled 5f levels of uranium too high and the empty ones too low, so the real gap may be much wider than r²SCAN's, as it was by 1.5 to 2 eV in our tests of three dioxides."]}, "run_times": {"this_property": ["The learned potential PET-OMat, first guess at the structure, which DFT may not use (16 atoms): 11 s on 4 vCPUs (AMD EPYC).", "The learned potential PET-OMat, screening and relaxations of candidate slabs, 3 runs (at most 96 atoms): from 60 s (1 face) to 11 min (17 faces) on 16 vCPUs (AMD EPYC), summing to 14 min.", "r²SCAN+rVV10 relaxation in a fixed cell, 3 runs (spin-polarised, cell with vacuum): from 2.1 min (16 atoms, 25 k-points, 5 steps) to 25 min (32 atoms, 15 k-points, 19 steps) on 16 vCPUs (Intel Xeon), summing to 32 min.", "r²SCAN+rVV10 single point, 6 runs (spin-polarised): from 4.0 min (16 atoms, 56 k-points, cell with vacuum) to 12 min (32 atoms, 28 k-points, cell with vacuum) on 16 vCPUs, summing to 47 min.", "r²SCAN+rVV10 single point with band energies (16 atoms, 56 k-points, bands at 20 k-points, spin-polarised, cell with vacuum): 4.1 min on 16 vCPUs (Intel Xeon).", "Together these used 26 vCPU-hours.", "These runs were for 3 cuts of its faces together."]}}